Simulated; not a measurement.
{"formula": "NiRuF6", "space_group": "R-3", "property": "band gap", "method": {"name": "HSE06, without phonons or spin–orbit coupling", "program": "dft", "known_error": "In our tests on 44 magnetic insulators of 3d metals, HSE06 missed the measured gap, mostly an edge of absorption, by 0.7 eV on average, and was usually too wide."}, "notes": ["Whether the gap is direct is judged in the zone of the magnetic cell, which is twice as large as the crystal's primitive cell and folds its bands.", "An atomic sphere holds only a third to three quarters of a 4d or 5d ion's spin.", "The remaining notes are on the crystal's structure and ground state.", "r²SCAN+U can choose the wrong magnetic order, or give one to a crystal that really has none."], "caution": "The crystal's structure or ground state is in some doubt; see the notes after the results.", "structure": {"cell": {"a": 4.946, "c": 13.698}, "sites": [["Ni", "3a", 0, 0, 0], ["Ru", "3b", 0, 0, 0.5], ["F", "18f", 0.009, 0.3608, 0.2492]], "relaxed_in": "r²SCAN+U (U = 2.4 eV on Ni)", "starting_structure": "a calculated one, made by putting other elements into a structure from the Materials Project or the Crystallography Open Database and relaxing it with the learned potential PET-OMat"}, "values": {"band_gap_eV": 2.45, "gap_type": "indirect, but nearly direct", "least_direct_gap_eV": 2.47, "sizes_of_the_largest_moments_within_atomic_spheres_μB": {"Ni": 1.75, "Ru": 1.22}}, "ground_state": {"method": "r²SCAN+U", "program": "dft", "energy_above_hull_meV_per_atom": 0, "band_gap_eV": 0.65, "magnetic_order": "antiferromagnetic"}, "notes_on_the_results": {"notes": ["The remaining notes are on the crystal's structure and ground state.", "In its magnetic order, a distortion strains the crystal by up to 0.8% and shifts atoms by up to 0.02 Å, which is averaged out in the structure that is given.", "The ground state leaves out spin–orbit coupling, which is strong on Ru, and can change or remove the moments, and with them the order and any gap."]}, "run_times": {"this_property": ["HSE06 single point with band energies (16 atoms, 48 k-points, bands at 4 k-points, spin-polarised): 61 s on 16 vCPUs (AMD EPYC)."]}}